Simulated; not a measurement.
{"formula": "La2Ni3ZnSi4", "space_group": "P-4m2", "property": "optical response and colour of a metal", "method": {"name": "r²SCAN", "program": "dft", "known_error": "In our tests on 21 metals, its reflectance near 633 nm missed the measured one by 4 percentage points in the median, but by 19 to 28 in copper, TiN and AuAl₂, and in an earlier test by 38 in VN."}, "notes": ["The spectrum is that of independent particles, without local fields or spin–orbit coupling. The free electrons' damping isn't calculated, but taken as 0.1 eV. The transitions between bands are smeared by 0.1 eV, and their lifetimes, which would smooth peaks and dips, are left out.", "A reflectance is a flat surface's at normal incidence, and the colour is that of its mirror reflection in daylight. They and ε are means over polarisations. The film is free-standing and has that mean ε, and the sunlight is AM1.5G. The sphere is far smaller than the wavelength, and a value for a range is a mean over photon energy.", "r²SCAN misplaces the f levels of La, so the transitions from or to them are unreliable.", "The lowest plasmon is taken as the first energy at which ε₁ rises through zero with an ε₂ under 2, or under 5 if that zero is sharp. The strongest peak of energy loss can lie far higher. Over 8 eV ε₁ often grazes zero, so the plasmon can be many eV wide, and another zero could have counted. Its energy hasn't been tested against measurement."], "structure": {"cell": {"a": 4.105, "c": 9.817}, "sites": [["La", "2g", 0, 0.5, 0.2555], ["Ni", "1a", 0, 0, 0], ["Ni", "2g", 0, 0.5, 0.6166], ["Zn", "1b", 0.5, 0.5, 0], ["Si", "1c", 0.5, 0.5, 0.5], ["Si", "1d", 0, 0, 0.5], ["Si", "2g", 0, 0.5, 0.8624]], "relaxed_in": "r²SCAN", "starting_structure": "a calculated one from the Alexandria database"}, "values": {"unscreened_plasma_energy_of_free_electrons_eV": 4.39, "least_unscreened_plasma_energy_over_polarisations_eV": 2.77, "polarisation_of_plasmon_and_onset": "across c", "lowest_plasmon_eV": 15.3, "interband_onset_eV": null, "reflectance_percent": {"450 nm": 46, "550 nm": 43, "633 nm": 46, "650 nm": 47}, "permittivity_at_633_nm": {"ε1": 1.7, "ε2": 14}, "interband_ε2": {"0.5 eV": 47, "0.75 eV": 30, "1 eV": 28, "1.25 eV": 17, "1.5 eV": 14, "2 eV": 14, "3 eV": 13, "5 eV": 12}, "colour_CIELAB": {"L*": 72, "a*": 3, "b*": -1, "C*": 3}, "sunlight_absorbed_by_an_opaque_piece_percent": 46, "daylight_through_a_10_nm_film_percent": 32, "width_of_hyperbolic_range_eV": 0.0, "absorption_of_a_small_sphere_in_water_um2_per_um3": {"400 to 700 nm": 16, "700 to 1350 nm": 7.8}, "mean_interband_ε2_from_800_to_2500_nm": 25}, "ground_state": {"method": "r²SCAN", "program": "dft", "energy_above_hull_meV_per_atom": 4, "magnetic_order": "none"}, "notes_on_the_results": {"notes": ["The free electrons' plasma energy is 4.39 eV (5.0 across c and 2.8 along c). The plasmon is given for light polarised across c, where the crystal conducts best. That polarisation's ε₁ first rises through zero at 1.43 eV, but with an ε₂ of 15 that is too damped to count as a plasmon. The lowest zero that is sharp, or has little loss, is the plasmon at 15.30 eV.", "Up to 8 eV, the mean ε₂ of the transitions between bands has a local peak of 12 at 5.1 eV. For light polarised across c, the ε₂ of the transitions between bands is already over 1 at 0.3 eV, the lowest energy that is looked at, so no onset is given. A clear window, in which it stays under 1 just above the plasmon, is looked for only where the plasmon lies under 5 eV.", "At 633 nm, depending on the polarisation, it reflects 48% across c and 42% along c, a contrast of 7 points by the unrounded values.", "The absorption of a small sphere of it in water has no strong, clear peak between 0.5 and 5 eV, but rises to 39 μm² per μm³ by 5 eV. The sphere's plasmon needs ε₁ near −3.5 and a small ε₂.", "From 1.44 eV to 1.71 eV, ε₁ is negative for one polarisation and positive for another, and that is the widest of several such stretches. But to count as hyperbolic it has to be larger in size than ε₂ in both, and no such range is 0.05 eV wide. Within that stretch it comes nearest at 1.60 eV, where ε is 2.9 + 17i across c and −2.5 + 12i along c."]}, "run_times": {"this_property": ["r²SCAN single point with independent-particle optics (10 atoms, 384 k-points, 89 empty bands): 35 min on 4 vCPUs (AMD EPYC)."]}}